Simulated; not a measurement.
{"formula": "Sc4Hf4Zr", "space_group": "C2/m", "property": "Bader charges", "method": {"name": "r²SCAN, with Bader's analysis of the density", "program": "our DFT code", "known_error": "In our tests on over 100 crystals, our DFT code's and VASP's mean charges of an element differed by 0.01 e in the median, and by about 0.3 e at most, in perchlorates, where our DFT code's match a calculation with all the electrons."}, "notes": ["Sites are numbered by element in the order of the structure's list, and are given only where an element's atoms differ by 0.05 e or more.", "A Bader charge is not an oxidation state: in a salt it's usually smaller, and in an alloy it also counts how the atoms share the space.", "Our own script averages the atoms' charges, and gives any maximum of the density on a bond between two like atoms of a non-metal or metalloid to those atoms.", "Electrons between the atoms, as in an electride, count as an atom's unless the density has a maximum there.", "The values leave out spin–orbit coupling."], "values": {"mean_charges_e": {"Sc": 0.96, "Hf": -1.05, "Zr": 0.38}, "charges_of_unlike_sites_e": {"Sc1": 1.06, "Sc2": 0.86, "Hf1": -0.95, "Hf2": -1.16}, "mean_basin_volumes_Å3": {"Sc": 16.2, "Hf": 31.1, "Zr": 20.8}}, "structure": {"cell": {"a": 15.48, "b": 3.204, "c": 8.636, "beta": 101.14}, "sites": [["Sc", "4i", 0.1515, 0, 0.5797], ["Sc", "4i", 0.1736, 0, 0.2349], ["Hf", "4i", 0.3355, 0, 0.083], ["Hf", "4i", 0.4905, 0, 0.6773], ["Zr", "2a", 0, 0, 0]], "relaxed_in": "r²SCAN", "starting_structure": "a calculated one from the Alexandria database"}, "ground_state": {"method": "r²SCAN", "program": "our DFT code", "energy_above_hull_meV_per_atom": 46, "magnetic_order": "none"}, "run_times": {"this_property": ["Our DFT code, r²SCAN single point with Bader charges (9 atoms, 450 k-points): 12 s on 16 vCPUs (AMD EPYC)."]}}